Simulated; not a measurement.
{"formula": "MnPt4Cu3", "space_group": "I4/mmm", "property": "electric field gradients and quadrupole couplings", "method": {"name": "r²SCAN", "program": "dft", "known_error": "These runs use the DFT code's usual PAW data, as the ground state did."}, "notes": ["The gradients are for atoms at rest. Vzz is the tensor's principal value of largest size. A coupling is the size of eQVzz/h, for the isotope's tabulated quadrupole moment Q (Stone, IAEA, INDC(NDS)-0833, 2021). A site's number counts its element's sites in the structure's order.", "Spin–orbit coupling is left out, which can move the gradients at and beside Pt. In our tests it moved some heavy elements' by next to nothing, and Bi's in Bi₂Se₃ by over half.", "At Mn, Cu1 and Cu2, a coarser mesh of k-points may change the gradient by up to a quarter, or by 0.04 × 10²¹ V/m² where it is small.", "We haven't compared a gradient at Pt with measurement, so the known error doesn't cover it.", "The gradients are those of the magnetic state, whose order, uneven filling of the orbitals or slight distortion can give a site a gradient or an asymmetry that the structure's symmetry forbids. Where it makes a site's atoms differ, the largest is given. An NQR line leaves out the hyperfine field of that order, which would split it.", "The remaining notes are on the crystal's structure and ground state.", "r²SCAN can give a metal moments that are too large, or that the real one lacks, and can choose the wrong order."], "values": {"sites": {"Mn": {"Vzz_1e21_V_per_m2": -1.61, "asymmetry": 0.06, "isotope": "55Mn", "quadrupole_coupling_size_MHz": 12.8, "highest_NQR_line_MHz": 3.85}, "Pt": {"Vzz_1e21_V_per_m2": 7.97, "asymmetry": 0.14, "Vzz_axis": "along c"}, "Cu1": {"Vzz_1e21_V_per_m2": -1.4, "asymmetry": 0.01, "isotope": "63Cu", "quadrupole_coupling_size_MHz": 7.46, "highest_NQR_line_MHz": 3.73}, "Cu2": {"Vzz_1e21_V_per_m2": -0.68, "asymmetry": 0.31, "isotope": "63Cu", "quadrupole_coupling_size_MHz": 3.64, "highest_NQR_line_MHz": 1.85}}}, "structure": {"cell": {"a": 3.916, "c": 14.359}, "sites": [["Mn", "2a", 0, 0, 0], ["Pt", "8g", 0, 0.5, 0.1262], ["Cu", "2b", 0, 0, 0.5], ["Cu", "4e", 0, 0, 0.2506]], "relaxed_in": "r²SCAN", "starting_structure": "a calculated one from the Alexandria database"}, "ground_state": {"method": "r²SCAN", "program": "dft", "energy_above_hull_meV_per_atom": 7, "magnetic_order": "antiferromagnetic"}, "notes_on_the_results": {"notes": ["Among the atoms of Pt, Vzz lies along 2 different directions.", "By Löwdin's projections in the DFT code, Pt's d orbitals hold 9.15 electrons, and dxy + dx²−y² − (dxz + dyz)/2 − dz² is −0.12, with z along the axis of Vzz. These counts move charge from anions to cations, so they compare only between sites with like neighbours, and to about 0.03 electron. A positive imbalance makes Vzz more positive, but uneven p orbitals, which aren't counted, often outweigh it.", "The gradient at Pt is what is left of large parts that cancel."]}, "run_times": {"this_property": ["r²SCAN single point with electric field gradients (16 atoms, 864 k-points, spin-polarised): 4.3 min on 16 vCPUs (Intel Xeon).", "r²SCAN single point with electric field gradients on a coarser k-mesh as a check (16 atoms, 480 k-points, spin-polarised): 2.8 min on 16 vCPUs (Intel Xeon).", "r²SCAN single point (16 atoms, 480 k-points, spin-polarised): 77 s on 16 vCPUs (AMD EPYC).", "Together these used 2.2 vCPU-hours."]}}